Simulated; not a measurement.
{"formula": "TlLaIn2Cl6", "space_group": "R3", "property": "relaxed structure and formation energy", "method": {"name": "r²SCAN+rVV10", "program": "our DFT code"}, "notes": ["The values with spin–orbit coupling rest on a further run, with no atom moved. All the others leave it out. In our tests on six compounds, our DFT code and VASP differed by 0.01 eV per atom on average in the coupling's effect on the formation energy.", "The hull is built from a list of measured and predicted phases of these elements, in the same method. Most of those were relaxed by a learned potential and then loosely by DFT, which in a few left the potential's cell as it was.", "Without spin–orbit coupling, which lowers free atoms of Tl, Pb, Bi and Po, the cohesive energy is too high.", "A label such as In1 counts that element's sites, in the structure's order.", "Our list of phases has no other structure of this formula, so none was compared.", "Without spin–orbit coupling, the gap in r²SCAN+rVV10 of a halide of Tl or Pb is typically about 10% too narrow.", "With spin–orbit coupling a gap in r²SCAN+rVV10 is usually too narrow, so it needn't be nearer the real one than the gap without."], "caution": "Some of these results are doubtful; see the notes after them.", "structure": {"cell": {"a": 8.078, "c": 16.507}, "sites": [["Tl", "3a", 0, 0, 0], ["La", "3a", 0, 0, 0.467], ["In", "3a", 0, 0, 0.222], ["In", "3a", 0, 0, 0.7432], ["Cl", "9b", -0.0163, 0.5884, 0.1993], ["Cl", "9b", 0.0796, 0.4159, 0.0164]], "relaxed_in": "r²SCAN+rVV10", "before_relaxation": {"source": "a calculated one from the Alexandria database", "space_group": "R3", "cell": {"a": 7.944, "c": 20.272}, "sites": [["Tl", "3a", 0, 0, 0], ["La", "3a", 0, 0, 0.491], ["In", "3a", 0, 0, 0.2853], ["In", "3a", 0, 0, 0.7907], ["Cl", "9b", 0.0059, 0.6138, 0.2256], ["Cl", "9b", 0.0683, 0.393, 0.0665]]}}, "values": {"formation_energy_eV_per_atom": -1.717, "energy_above_hull_meV_per_atom": 89, "cohesive_energy_eV_per_atom": 3.69, "band_gap_eV": 3.21, "gap_is_direct": false, "least_direct_gap_eV": 3.32, "density_g_per_cm3": 4.2, "volume_Å3_per_atom": 31.09, "magnetic_order": "none", "formation_energy_with_spin_orbit_eV_per_atom": -1.696, "band_gap_with_spin_orbit_eV": 3.04, "least_direct_gap_with_spin_orbit_eV": 3.18, "dimensions_of_bonding": 3, "is_polar": true, "nearest_neighbours_Å": {"La–Cl": 2.79, "In–Cl": 2.93, "Tl–Cl": 3.1}, "neighbours": {"Tl": "6 Cl (3 at 3.10 and 3 at 3.23 Å) and 1 In at 3.66 Å", "La": "6 Cl (3 at 2.79 and 3 at 2.81 Å) [LaCl₆ octahedron, angles 78 to 106°]", "In1": "6 Cl (3 at 2.93 and 3 at 3.28 Å) and 1 Tl at 3.66 Å", "In2": "6 Cl (3 at 3.10 and 3 at 3.21 Å)", "Cl1": "1 La at 2.79 Å, 2 In at 3.10 and 3.28 Å and 1 Tl at 3.23 Å", "Cl2": "1 La at 2.81 Å, 2 In at 2.93 and 3.21 Å and 1 Tl at 3.10 Å"}, "lowest_mixture_of_other_formulas": [{"formula": "TlLaCl4", "space_group": "Pnma", "share_of_atoms": 0.6, "formation_energy_eV_per_atom": -2.336, "structure_is_from": "Alexandria"}, {"formula": "In7Cl9", "space_group": "Pa-3", "share_of_atoms": 0.356, "formation_energy_eV_per_atom": -1.137, "structure_is_from": "the Materials Project"}, {"formula": "In", "share_of_atoms": 0.044}], "energy_above_that_mixture_meV_per_atom": 89}, "notes_on_the_results": {"notes": ["DFT reaches this structure both by itself and after a learned potential has taken the relaxation's first steps. No distortion of lower symmetry was looked for, except any that an order of spins or orbitals brings, so the crystal may be unstable against one.", "The crystal's relaxation moved far from the starting structure.", "Through its 6 Cl, Tl shares a face with 1 In, edges with 3 In, and corners with 6 La and 3 In. Through its 6 Cl, La shares a face with 1 In, edges with 3 In, and corners with 6 Tl and 3 In. Through its 6 Cl, In1 shares a face with 1 La, edges with 3 Tl, and corners with 3 La and 6 In (In–Cl–In 110 to 131°). Through its 6 Cl, In2 shares a face with 1 Tl, edges with 3 La, and corners with 3 Tl and 6 In (In–Cl–In 110 to 131°).", "The formation energy is relative to hcp Tl, double hcp La, fcc In and Cl₂ molecules.", "No moments survive from a start with parallel spins.", "The band gap is indirect, from the zone-boundary point k = (0, 0, 1.5) to a point near k = (0.33, 0.41, 0.14). The least direct gap lies at the zone-boundary point k = (0, 0, 1.5). Here k is in the reciprocal axes of the conventional cell."], "on_the_method": {"known_error": "On compounds with a large volume per atom in our tests, it missed measured formation enthalpies by 0.06 eV per atom and volumes by 1.7% on average. Its competing phases and elements may have used any of our builds. Put on one zero, their energies agreed within 0.13 meV per atom in nine of ten, but about one magnetic run in fifty ended in another state."}}, "run_times": {"relaxation_and_ground_state": ["The learned potential PET-MAD, first guess at the structure, which DFT may not use (10 atoms): 17 s on 4 vCPUs (Intel Xeon).", "Our DFT code, r²SCAN+rVV10 single point, 3 runs (10 atoms, 3×3×3 k-mesh): from 10 s to 24 s (spin-polarised) on 4 vCPUs (Intel Xeon), summing to 56 s.", "Our DFT code, r²SCAN+rVV10 relaxation, 3 runs (10 atoms): from 11 s (3×3×3 k-mesh, 2 steps) to 37 s (3×3×3 k-mesh, 9 steps) on 4 vCPUs (Intel Xeon), summing to 74 s.", "Our DFT code, r²SCAN+rVV10 relaxation, 2 runs (10 atoms, 2 steps): 10 s (50 k-points) and 11 s (5×5×5 k-mesh) on 16 vCPUs (Intel Xeon).", "Our DFT code, r²SCAN+rVV10 single point with band energies (10 atoms, 50 k-points, bands at 48 k-points): 11 s on 16 vCPUs (Intel Xeon).", "Our DFT code, r²SCAN+rVV10 single point with band energies, 2 runs (10 atoms, 50 k-points): 20 s (bands at 18 k-points) and 21 s (bands at 15 k-points) on 4 vCPUs (Intel Xeon).", "Our DFT code, r²SCAN+rVV10+SOC single point with band energies, 2 runs (10 atoms, 3×3×3 k-mesh): 14 s (bands at 9 k-points) and 23 s (with a search for the band edges over many further k-points) on 16 vCPUs (Intel Xeon).", "Together these used 31 vCPU-minutes."]}}